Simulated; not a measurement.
{"formula": "YbNi2Zn3", "space_group": "P6/mmm", "property": "relaxed structure and formation energy", "method": {"name": "r²SCAN", "program": "our DFT code", "known_error": "On alloys and other crystals with few anions or none in our tests, it missed measured formation enthalpies by 0.05 eV per atom and volumes by 1.5% on average. Its competing phases and elements may have used any of our builds. Put on one zero, their energies agreed within 0.13 meV per atom in nine of ten, but about one magnetic run in fifty ended in another state."}, "notes": ["A learned potential took the relaxation's first steps, and DFT finished it. No distortion of lower symmetry was looked for, except any that an order of spins or orbitals brings, so the crystal may be unstable against one.", "The values with spin–orbit coupling rest on a further run, with no atom moved. All the others leave it out. In our tests on six compounds, our DFT code and VASP differed by 0.01 eV per atom on average in the coupling's effect on the formation energy.", "The hull is built from a list of measured and predicted phases of these elements, in the same method. Most of those were relaxed by a learned potential and then loosely by DFT, which in a few left the potential's cell as it was.", "In our tests the cohesive energies of 22 transition metals missed by 0.4 eV per atom on average, and a compound carries its elements' errors in proportion.", "The states at the Fermi level are averaged over about 0.1 eV.", "The formation energy is relative to fcc Yb, ferromagnetic fcc Ni and hcp Zn.", "r²SCAN binds trivalent Yb too weakly, by about 0.6 eV for each Yb atom beyond its usual error, and divalent YbCl₂ by 0.4, in our tests against measurement. It also puts Yb's filled 4f levels too high, which narrows the gap of a compound of divalent Yb or closes it."], "caution": "Some of these results are doubtful; see the notes after them.", "values": {"formation_energy_eV_per_atom": -0.35, "energy_above_hull_meV_per_atom": 19, "cohesive_energy_eV_per_atom": 2.97, "band_gap_eV": 0.0, "states_at_fermi_level_per_eV_per_atom": 0.63, "unenhanced_sommerfeld_coefficient_mJ_per_K2_per_mol_of_atoms": 1.49, "density_g_per_cm3": 8.96, "volume_Å3_per_atom": 15.03, "magnetic_order": "none", "list_of_orders": [{"order": "no moments", "energy_meV_per_magnetic_atom": -4.1}, {"order": "spins opposed in none of the Yb–Yb pairs at 3.96 Å and 2/3 at 5.12 Å (0.2 μB on Yb)", "energy_meV_per_magnetic_atom": -0.5}, {"order": "spins opposed in all of the Yb–Yb pairs at 3.96 Å and 2/3 at 5.12 Å (0.2 μB on Yb)", "energy_meV_per_magnetic_atom": -0.3}, {"order": "parallel spins (0.2 μB on Yb)", "energy_meV_per_magnetic_atom": 0}], "formation_energy_with_spin_orbit_eV_per_atom": -0.361, "band_gap_with_spin_orbit_eV": 0.0, "states_at_fermi_level_with_spin_orbit_per_eV_per_atom": 1.01, "dimensions_of_bonding": 3, "is_polar": false, "nearest_neighbours_Å": {"Ni–Zn": 2.47, "Yb–Ni": 2.97}, "neighbours": {"Yb": "6 Ni at 2.97 Å and 12 Zn at 3.24 Å", "Ni": "6 Zn at 2.47 Å, 3 Yb at 2.97 Å and 3 Ni at 2.97 Å", "Zn": "4 Ni at 2.47 Å, 4 Zn at 2.57 Å and 4 Yb at 3.24 Å [icosahedron]"}, "shortest_distances_of_other_pairs_Å": {"Yb–Yb": 3.95}, "lowest_mixture_of_other_formulas": [{"formula": "Yb2Ni5Zn5", "space_group": "Pmmm", "share_of_atoms": 0.615, "formation_energy_eV_per_atom": -0.337, "structure_is_by_analogy": true}, {"formula": "YbNi4Zn8", "space_group": "I4/mmm", "share_of_atoms": 0.25, "formation_energy_eV_per_atom": -0.292, "structure_is_by_analogy": true}, {"formula": "YbZn2", "space_group": "Imma", "share_of_atoms": 0.135, "formation_energy_eV_per_atom": -0.387, "structure_is_from": "the Materials Project"}], "energy_above_that_mixture_meV_per_atom": -17}, "structure": {"cell": {"a": 5.137, "c": 3.946}, "sites": [["Yb", "1a", 0, 0, 0], ["Ni", "2c", "1/3", "2/3", 0], ["Zn", "3g", 0.5, 0, 0.5]], "relaxed_in": "r²SCAN", "before_relaxation": {"source": "a calculated one from the Open Quantum Materials Database", "space_group": "P6/mmm", "cell": {"a": 5.193, "c": 3.968}, "sites": [["Yb", "1a", 0, 0, 0], ["Ni", "2c", "1/3", "2/3", 0], ["Zn", "3g", 0.5, 0, 0.5]]}}, "notes_on_the_results": {"notes": ["The crystal lies 19 meV per atom above another structure of this formula, one built by analogy with a form of CaNi₂Zn₃, in space group P6/mmm too but with its atoms arranged differently. That structure has a formation energy of −0.369 eV per atom and 15.1 Å³ per atom, and is listed with 18 atoms in its primitive cell. On its own mesh of k-points, that structure's gap is zero in r²SCAN.", "The relaxed crystal is itself among the listed phases, one built by analogy with a form of LaNi₂Zn₃.", "This is the lowest state found from five collinear starts. The list's distances and energies, per Yb, are from rougher runs with fewer k-points, on the structure relaxed from parallel spins. With the two compared states relaxed and with the full k-points, this state lies 3.7 meV per Yb below parallel spins.", "Spin–orbit coupling's change in the states at the Fermi level is so large that it may come from a sharp peak in the density of states, and is then unreliable."]}, "run_times": {"relaxation_and_ground_state": ["The learned potential PET-OMat, first guess at the structure, which DFT may not use (6 atoms): 6 s on 4 vCPUs (Intel Xeon).", "Our DFT code, r²SCAN single point, 13 runs: from 5 s (6 atoms, 441 k-points, light settings) to 32 s (6 atoms, 1,300 k-points, spin-polarised) on 4 vCPUs (Intel Xeon), summing to 3.7 min.", "Our DFT code, r²SCAN single point, 2 runs (12 atoms, 240 k-points, spin-polarised, light settings): 13 to 16 s each on 16 vCPUs (Intel Xeon).", "Our DFT code, r²SCAN relaxation, 3 runs (6 atoms, 5 steps): from 8 s (576 k-points, spin-polarised) to 21 s (1,300 k-points, spin-polarised) on 16 vCPUs (Intel Xeon), summing to 38 s.", "Our DFT code, r²SCAN single point (6 atoms, 441 k-points, spin-polarised, light settings): 21 s on 4 vCPUs (Intel Xeon).", "Our DFT code, r²SCAN single point with band energies (6 atoms, 640 k-points, bands at 213 k-points): 18 s on 4 vCPUs (Intel Xeon).", "Our DFT code, r²SCAN single point with density of states (6 atoms, 288 k-points, 2,304-point k-mesh for the density of states): 9 s on 4 vCPUs (Intel Xeon).", "Our DFT code, r²SCAN+SOC single point with density of states (6 atoms, 288 k-points, 2,304-point k-mesh for the density of states): 24 s on 16 vCPUs (Intel Xeon).", "Together these used 43 vCPU-minutes."]}}